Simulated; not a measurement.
{"formula": "Bi5Ir2O12", "space_group": "C2/m", "property": "dielectric response", "method": {"name": "PBEsol+U (U = 2.5 eV on Ir) perturbation theory, at 0 K", "program": "dft", "known_error": "In our tests of PBEsol on magnetic insulators, nearly all with a U, the electronic permittivity was typically 17% above the measured one (17 crystals, whose mean errors ran from 5 to 40%), and the static one typically 15% off, mostly too high, and at worst by about 43% (19, many measured at room temperature), but no tested crystal had a moment on a 4d or 5d metal."}, "notes": ["HSE06, or a U, can also open a gap in a crystal that is really a metal, and an insulator's response then doesn't apply to it.", "The remaining notes are on the crystal's structure and ground state.", "Without a U, r²SCAN can turn an insulating oxide or halide with moments into a metal.", "r²SCAN can give a metal moments that are too large, or that the real one lacks, and can choose the wrong order."], "caution": "The crystal's structure or ground state is in some doubt; see the notes after the results.", "values": {"static_permittivity": null, "electronic_permittivity": null, "ionic_permittivity": null, "refractive_index": null, "principal_refractive_indices": null, "birefringence": null, "reflectance_below_the_gap": null, "electronic_polarisability_Å3_per_formula_unit": null, "static_permittivity_tensor": null, "electronic_permittivity_tensor": null, "born_charges_e": null, "infrared_active_frequencies_cm-1": null, "permittivity_that_each_adds": null, "other_optical_frequencies_cm-1": null, "highest_polar_longitudinal_frequency_cm-1": null}, "structure": {"cell": {"a": 12.684, "b": 6.152, "c": 7.361, "beta": 106.81}, "sites": [["Bi", "2a", 0, 0, 0], ["Bi", "4i", 0.3014, 0, 0.1448], ["Bi", "4i", 0.3042, 0, 0.6654], ["Ir", "4h", 0, 0.2477, 0.5], ["O", "4i", 0.0021, 0, 0.3296], ["O", "4i", 0.4967, 0, 0.675], ["O", "8j", 0.1533, 0.2459, 0.0842], ["O", "8j", 0.1617, 0.2646, 0.5853]], "relaxed_in": "r²SCAN", "starting_structure": "a calculated one from the Alexandria database"}, "ground_state": {"method": "r²SCAN", "program": "dft", "energy_above_hull_meV_per_atom": 47, "magnetic_order": "antiferromagnetic"}, "notes_on_the_results": {"notes": ["No permittivity is given. In r²SCAN the gap is under 0.3 eV, so the crystal was relaxed again in PBEsol+U, with a U of 2.5 eV on Ir. These results are for that crystal, and the structure that is given is the one from which it began. The new cell is 1.3% smaller. In PBEsol+U the crystal has no gap, so it screens a steady field completely.", "The crystal has no gap in r²SCAN, and a separate run found one of 0.14 eV in HSE06. In our tests on eight semiconductors of Ru or Ir, HSE06's gaps were 0.3 eV wider than measured on average, and r²SCAN's were the nearer in six. Spin–orbit coupling, which is left out, may narrow or close this gap. In our tests on 266 insulators with bismuth, it took 0.45 eV off the gap in the median, and up to 1.7.", "The remaining notes are on the crystal's structure and ground state.", "The moments vanish in a run with spin–orbit coupling, so the magnetic order that is given may exist only without it."]}, "run_times": {"this_property": ["PBEsol+U single point, 7 runs (38 atoms, spin-polarised): from 8 s (18 k-points) to 1.8 min (168 k-points) on 16 vCPUs (AMD EPYC), summing to 3.1 min.", "PBEsol+U search for the lowest filling of the orbitals (38 atoms, 4 k-points, spin-polarised, light settings): 52 s on 4 vCPUs (AMD EPYC).", "PBEsol+U relaxation (38 atoms, 80 k-points, spin-polarised, 7 steps): 59 s on 16 vCPUs (AMD EPYC).", "PBEsol+U single point with band energies, 3 runs (38 atoms, 168 k-points, spin-polarised): from 61 s (bands at 15 k-points) to 2.7 min (bands at 265 k-points) on 16 vCPUs (AMD EPYC), summing to 5.2 min.", "Together these used 2.6 vCPU-hours."]}}